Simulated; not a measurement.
{"material": "amorphous SiO₂/largely crystalline HfO₂ with an oxide layer of 50% V and 50% Zr", "family": "dipole layers between amorphous silica and largely crystalline hafnia", "design": {"dopant": "V", "codopant": "Zr", "share": 50}, "added_cations_1e14_per_cm2": {"V": 3.63, "Zr": 3.63}, "method": "Learned potentials made this structure. NEP89 quenched the two films, and PET-MAD relaxed them, and then, with every mass set to 25 u, melted the middle of the stack at 5000 K, held it at 3200 K for 4.5 ps, cooled it to 1400 K in 9 ps and then to 100 K, and relaxed it. r²SCAN at 500 eV (PAW, Γ point, dipole correction) then relaxed it for up to 12 steps, towards 0.12 eV/Å. Atoms tagged 0 stayed where the potentials put them, and those tagged 2 moved as one body. The undoped stacks' and crystalline oxides' values were calculated beforehand in the DFT code, with the same PAW files. A threshold shift is the vacuum step of a blank, which is the same stack with a layer of HfO₂, less this stack's.", "check_against_measurements": "This method missed its check: for six elements, differences between mean shifts were 0.32 V off, where 0.25 was allowed and predicting no change gives 0.44. That supports a large change's direction, and not its size. The other quantities are unchecked. No measured shift was compared for V. No measured shift was compared for Zr.", "limits": "There is no silicon channel, gate metal or fixed charge, and the layer was put at the interface by hand. The potentials have no explicit long-range electrostatics. PET-MAD's energies favour large dipoles more than r²SCAN's do, so it probably exaggerates differences between layers. The slab's free faces can set its gap. The melt's height is fixed by an assumed volume for each oxide, which the added thickness mostly repeats.", "note": "This is one small glass. Its step scatters from glass to glass by 0.6 to 1.2 V, depending on the layer, so only the mean of many is a prediction. A state's shares are as the DFT code divides it among the atoms, and another division would give other shares.", "zero_of_the_shifts": "The blank only adds HfO₂ to HfO₂, which should shift nothing, yet its vacuum step lies 0.26 ± 0.05 V from that of the stack with no layer, for an unknown cause. So the zero of these shifts is unsure by about that much, and those from the blank were mostly more negative than the measured ones. This layer's mean shift is negative from the blank and positive from the stack with no layer, so the calculation doesn't show which way it moves a threshold.", "threshold_shift_of_all_cells_V": {"mean": -0.211, "standard_error": 0.069, "cells": 127, "mean_from_the_stack_with_no_layer": 0.052}, "r2SCAN": {"vacuum_step_hafnia_less_silica_eV": -2.264, "slab_gap_eV": 2.786, "highest_filled_state_shares": {"O": 0.94, "Si": 0.0, "Hf": 0.03, "V": 0.01, "Zr": 0.01}, "lowest_empty_state_shares": {"O": 0.27, "Si": 0.0, "Hf": 0.04, "V": 0.66, "Zr": 0.02}, "threshold_shift_V": 0.974, "largest_force_left_eV_per_angstrom": 0.037, "dopants": {"V": {"effective_coordination_number": 3.87, "oxygen_bond_angstrom": 1.714, "share_of_its_oxygens_on_Si": 0.06, "share_of_its_oxygens_on_Hf": 0.56}, "Zr": {"effective_coordination_number": 4.88, "oxygen_bond_angstrom": 2.052, "share_of_its_oxygens_on_Si": 0.14, "share_of_its_oxygens_on_Hf": 0.57}}, "Si_O_Si_bridges": 46, "oxygens_on_one_Si": 4, "O_O_bonds": 0}, "structure_from_the_learned_potentials": {"cell_angstrom": [10.5, 10.5, 30.0], "elements": "O Si O Si O O O Si Si Si Si O O O O O O O Si O O O O O O O O Si Si O O O Si Si Si Si O O O O O Si O Si Si O O Si O O O Si Si Si O O Si O O O O O O O O O O Si Si O O Si O O O Hf Hf O O O O Hf Hf O O Hf O O O Hf Hf O Hf O O O O O O Hf Hf Hf O Hf Hf O O O O O O O O O Hf Hf Hf O O O O Hf Hf O O O Hf O O Hf O Hf Hf O Hf O O O O Hf O O O O O O O V Zr V V O O O Zr O O O Zr O V O O O O Zr O O O O", "tags": "00011100100010000111001100100010110000110000111000011111110011111011111012211122112222122111112111222211121111111112222122222211112121212212222211111111111111111111111111", "positions_angstrom": [[5.39, 8.342, 6.02], [2.246, 3.444, 6.104], [2.34, 6.485, 8.088], [3.588, 8.926, 11.078], [9.179, 5.257, 10.878], [6.381, 9.294, 12.825], [1.194, 2.421, 5.386], [0.856, 8.887, 6.602], [7.811, 4.69, 10.268], [4.861, 2.137, 6.718], [2.404, 6.354, 6.459], [0.125, 1.775, 7.711], [9.628, 9.202, 10.658], [1.341, 10.381, 6.165], [5.27, 7.155, 8.335], [6.27, 3.005, 6.73], [5.158, 4.375, 8.578], [3.248, 3.854, 10.279], [1.924, 0.968, 11.199], [5.541, 6.784, 13.154], [3.773, 2.955, 5.811], [7.704, 4.504, 8.614], [8.74, 0.006, 12.77], [3.275, 4.35, 13.101], [3.962, 6.274, 6.09], [1.108, 8.76, 8.2], [2.494, 8.013, 10.313], [6.443, 4.4, 7.583], [5.823, 9.786, 6.633], [7.312, 9.922, 6.044], [7.375, 10.486, 10.577], [1.628, 7.661, 5.864], [6.351, 5.484, 12.638], [6.28, 2.724, 11.67], [0.986, 2.712, 8.691], [5.941, 8.342, 9.191], [6.418, 5.698, 6.591], [5.719, 9.681, 8.262], [3.176, 10.483, 10.9], [10.321, 8.563, 13.374], [4.353, 1.982, 8.269], [0.433, 1.247, 6.208], [5.031, 0.62, 6.16], [8.786, 10.09, 6.597], [10.02, 9.662, 12.21], [5.06, 8.578, 10.501], [3.76, 8.619, 12.658], [1.553, 7.498, 9.101], [9.752, 8.802, 6.334], [9.444, 0.815, 5.745], [1.853, 4.984, 5.768], [2.546, 3.802, 11.777], [0.188, 5.125, 10.398], [5.175, 8.372, 13.443], [0.798, 0.125, 11.978], [2.297, 2.232, 12.137], [7.223, 0.025, 12.211], [5.248, 2.33, 10.52], [0.121, 3.906, 9.338], [8.699, 10.322, 8.213], [7.543, 8.197, 9.383], [6.79, 5.723, 11.068], [5.679, 3.991, 12.484], [0.426, 6.581, 9.753], [1.49, 1.651, 9.798], [2.088, 3.343, 7.702], [1.216, 4.719, 11.571], [8.386, 9.585, 9.66], [4.44, 3.158, 9.4], [7.63, 3.209, 10.917], [6.521, 1.435, 12.601], [5.295, 6.881, 6.733], [8.56, 9.46, 18.632], [7.761, 0.543, 24.61], [7.433, 9.293, 22.796], [4.863, 5.694, 20.5], [7.276, 0.521, 18.84], [0.766, 7.552, 20.848], [10.202, 0.548, 24.559], [4.904, 9.3, 22.6], [3.038, 6.147, 19.837], [9.417, 1.553, 16.207], [1.07, 4.043, 23.085], [2.51, 4.042, 24.612], [4.951, 7.548, 24.558], [8.906, 5.793, 24.185], [8.787, 7.63, 20.319], [7.761, 4.043, 24.614], [2.183, 2.293, 22.798], [10.18, 2.226, 20.513], [8.109, 7.6, 18.034], [6.178, 2.363, 18.926], [7.552, 3.877, 18.662], [6.153, 0.526, 20.933], [2.511, 0.542, 24.611], [9.378, 10.168, 15.819], [8.845, 0.718, 20.36], [0.856, 0.433, 20.93], [7.433, 2.294, 22.798], [3.655, 5.792, 24.186], [3.656, 9.292, 24.185], [6.32, 4.045, 23.087], [8.597, 2.14, 18.022], [9.769, 5.845, 20.433], [9.892, 9.344, 20.373], [2.183, 9.293, 22.797], [3.681, 0.873, 20.164], [5.624, 7.544, 20.881], [6.333, 7.614, 17.042], [1.306, 2.332, 19.265], [0.854, 1.088, 17.208], [5.529, 5.417, 18.552], [0.782, 4.147, 21.015], [6.605, 0.354, 16.903], [5.01, 2.303, 20.536], [1.069, 0.543, 23.086], [8.907, 2.294, 24.187], [10.202, 4.048, 24.556], [10.156, 2.3, 22.601], [5.791, 9.52, 18.842], [7.761, 7.543, 24.611], [1.07, 7.543, 23.083], [8.906, 9.293, 24.186], [2.51, 7.542, 24.61], [10.154, 9.302, 22.6], [10.154, 5.802, 22.6], [4.754, 9.425, 20.507], [8.308, 5.767, 18.852], [0.458, 1.793, 14.859], [1.837, 7.544, 18.901], [2.183, 5.792, 22.797], [2.088, 0.354, 18.958], [6.32, 7.543, 23.086], [0.696, 9.292, 18.791], [6.32, 0.543, 23.085], [8.115, 2.539, 15.026], [7.433, 5.792, 22.799], [10.202, 7.548, 24.556], [3.702, 3.808, 20.369], [3.656, 2.292, 24.187], [4.905, 2.299, 22.603], [4.951, 4.047, 24.558], [4.951, 0.545, 24.558], [4.904, 5.802, 22.602], [5.485, 3.406, 15.1], [2.426, 4.47, 17.335], [4.517, 5.697, 15.857], [7.076, 3.896, 15.138], [3.419, 4.083, 15.036], [1.051, 5.374, 16.581], [1.721, 1.035, 15.689], [7.33, 4.474, 16.714], [1.201, 7.209, 16.833], [8.918, 3.806, 20.2], [10.491, 8.622, 15.393], [2.984, 9.005, 19.775], [3.04, 2.154, 15.441], [3.802, 7.566, 17.707], [5.076, 9.644, 16.824], [4.969, 8.814, 14.979], [5.004, 6.487, 17.243], [6.186, 4.127, 20.936], [10.207, 4.467, 16.695], [9.161, 7.514, 16.452], [3.387, 0.075, 17.423], [2.041, 4.25, 19.374], [1.696, 9.886, 15.243], [7.401, 5.134, 13.873], [1.619, 5.163, 15.008], [0.621, 5.78, 18.933]]}, "structure_after_r2SCAN": {"cell_angstrom": [10.5, 10.5, 30.0], "elements": "O Si O Si O O O Si Si Si Si O O O O O O O Si O O O O O O O O Si Si O O O Si Si Si Si O O O O O Si O Si Si O O Si O O O Si Si Si O O Si O O O O O O O O O O Si Si O O Si O O O Hf Hf O O O O Hf Hf O O Hf O O O Hf Hf O Hf O O O O O O Hf Hf Hf O Hf Hf O O O O O O O O O Hf Hf Hf O O O O Hf Hf O O O Hf O O Hf O Hf Hf O Hf O O O O Hf O O O O O O O V Zr V V O O O Zr O O O Zr O V O O O O Zr O O O O", "tags": "00011100100010000111001100100010110000110000111000011111110011111011111012211122112222122111112111222211121111111112222122222211112121212212222211111111111111111111111111", "positions_angstrom": [[5.39, 8.342, 6.02], [2.246, 3.444, 6.104], [2.34, 6.485, 8.088], [3.573, 8.956, 11.035], [9.169, 5.242, 10.885], [6.444, 9.323, 12.695], [1.194, 2.421, 5.386], [0.856, 8.887, 6.602], [7.816, 4.681, 10.244], [4.861, 2.137, 6.718], [2.404, 6.354, 6.459], [0.125, 1.775, 7.711], [9.614, 9.26, 10.667], [1.341, 10.381, 6.165], [5.27, 7.155, 8.335], [6.27, 3.005, 6.73], [5.158, 4.375, 8.578], [3.152, 3.889, 10.155], [1.952, 1.005, 11.178], [5.563, 6.868, 13.033], [3.773, 2.955, 5.811], [7.704, 4.504, 8.614], [8.747, 0.162, 12.712], [3.415, 4.447, 12.889], [3.962, 6.274, 6.09], [1.108, 8.76, 8.2], [2.473, 8.027, 10.314], [6.443, 4.4, 7.583], [5.823, 9.786, 6.633], [7.312, 9.922, 6.044], [7.377, 10.584, 10.523], [1.628, 7.661, 5.864], [6.438, 5.6, 12.576], [6.278, 2.782, 11.693], [0.986, 2.712, 8.691], [5.941, 8.342, 9.191], [6.418, 5.698, 6.591], [5.719, 9.681, 8.262], [3.188, 10.514, 10.854], [10.276, 8.719, 13.397], [4.353, 1.982, 8.269], [0.433, 1.247, 6.208], [5.031, 0.62, 6.16], [8.786, 10.09, 6.597], [10.01, 9.776, 12.192], [5.042, 8.581, 10.48], [3.754, 8.669, 12.61], [1.553, 7.498, 9.101], [9.752, 8.802, 6.334], [9.444, 0.815, 5.745], [1.853, 4.984, 5.768], [2.547, 3.843, 11.685], [0.176, 5.129, 10.391], [5.21, 8.448, 13.305], [0.818, 0.192, 11.967], [2.357, 2.277, 12.091], [7.235, 0.112, 12.152], [5.158, 2.468, 10.603], [0.121, 3.906, 9.338], [8.699, 10.322, 8.213], [7.538, 8.226, 9.422], [6.776, 5.733, 10.98], [5.864, 4.056, 12.608], [0.414, 6.585, 9.747], [1.493, 1.653, 9.782], [2.088, 3.343, 7.702], [1.19, 4.728, 11.575], [8.376, 9.624, 9.66], [4.402, 3.181, 9.375], [7.614, 3.202, 10.884], [6.477, 1.47, 12.594], [5.295, 6.881, 6.733], [8.785, 9.835, 18.394], [7.893, 0.827, 24.23], [7.565, 9.577, 22.417], [4.963, 5.971, 20.133], [7.472, 0.838, 18.57], [0.905, 7.829, 20.464], [10.334, 0.832, 24.179], [5.036, 9.584, 22.221], [3.147, 6.408, 19.492], [9.756, 2.111, 16.04], [1.203, 4.327, 22.706], [2.642, 4.326, 24.232], [5.084, 7.832, 24.179], [9.039, 6.078, 23.806], [8.906, 7.98, 20.071], [7.893, 4.327, 24.234], [2.316, 2.577, 22.418], [10.241, 2.52, 20.086], [8.011, 8.023, 18.006], [6.32, 2.643, 18.578], [7.635, 4.23, 18.542], [6.296, 0.805, 20.542], [2.643, 0.826, 24.232], [9.629, 10.681, 15.765], [8.979, 0.974, 20.209], [1.016, 0.708, 20.545], [7.565, 2.579, 22.418], [3.788, 6.077, 23.807], [3.788, 9.576, 23.806], [6.453, 4.329, 22.707], [8.902, 2.444, 17.998], [9.907, 6.163, 20.097], [10.078, 9.657, 20.033], [2.315, 9.577, 22.417], [3.849, 1.114, 19.826], [5.779, 7.794, 20.524], [6.426, 7.8, 16.672], [1.457, 2.612, 18.968], [1.192, 1.458, 16.914], [5.616, 5.669, 18.197], [0.917, 4.444, 20.654], [6.747, 0.637, 16.685], [5.126, 2.572, 20.158], [1.202, 0.828, 22.706], [9.039, 2.578, 23.807], [10.334, 4.333, 24.176], [10.288, 2.584, 22.222], [6.138, 9.572, 18.549], [7.894, 7.827, 24.231], [1.203, 7.828, 22.704], [9.038, 9.577, 23.806], [2.643, 7.826, 24.23], [10.287, 9.587, 22.22], [10.287, 6.086, 22.22], [4.922, 9.677, 20.13], [8.333, 6.126, 18.679], [0.701, 2.097, 14.553], [1.967, 7.8, 18.52], [2.315, 6.076, 22.417], [2.248, 0.624, 18.627], [6.453, 7.828, 22.706], [0.878, 9.556, 18.372], [6.452, 0.827, 22.705], [8.308, 2.806, 14.817], [7.566, 6.077, 22.42], [10.334, 7.832, 24.176], [3.837, 4.084, 20.037], [3.788, 2.576, 23.808], [5.038, 2.583, 22.223], [5.083, 4.332, 24.178], [5.084, 0.829, 24.178], [5.037, 6.086, 22.222], [5.661, 3.631, 15.17], [2.62, 4.704, 16.982], [4.607, 5.967, 15.491], [7.253, 4.132, 15.018], [3.635, 4.214, 14.814], [1.184, 5.49, 16.224], [1.932, 1.254, 15.346], [7.643, 4.709, 16.556], [1.27, 7.333, 16.462], [9.035, 4.169, 20.019], [10.514, 8.961, 15.379], [3.147, 9.235, 19.448], [3.337, 2.258, 15.091], [3.889, 7.835, 17.358], [5.262, 9.882, 16.559], [5.026, 8.967, 14.811], [5.088, 6.744, 16.881], [6.343, 4.417, 20.523], [10.464, 4.347, 16.43], [9.175, 7.946, 16.499], [3.619, 0.31, 17.175], [2.162, 4.52, 19.043], [1.821, 10.093, 15.022], [7.546, 5.413, 13.792], [1.73, 5.25, 14.685], [0.735, 6.021, 18.569]]}, "run_times": ["melt and quench of 2 cells with the learned potential PET-MAD, 64 runs (170 atoms): 2,926 to 6,431 s each on 4 vCPUs (AMD EPYC, Intel Xeon).", "r²SCAN relaxation, 128 runs (170 atoms): 110 to 1,240 s each on 16 vCPUs (AMD EPYC, Intel Xeon).", "HSE06 single point, 3 runs (170 atoms): 637 to 2,384 s each on 16 vCPUs (AMD EPYC, Intel Xeon)."]}